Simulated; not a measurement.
{"material": "Tl(0001) on CeO₂(111) (fluorite structure)", "family": "metal films on oxides and halides", "design": {"metal": "Tl(0001)", "substrate": "CeO2(111)"}, "interface": "Tl(0001) on CeO₂(111) (fluorite structure)", "metal_structure": "hcp", "model": "A clean film on a clean face, at 0 K. It is strained to a common cell with at least six of its atoms to a layer, and never to a smaller one or a multiple of that, even where the two lattices match, so it usually meets the face at many different sites. The work of adhesion is the work to part them, or twice the metal's surface energy if that is less. The contact angle follows from it by the Young–Dupré equation.", "method": "r²SCAN+rVV10 with PAW at 450 eV, in the DFT code. The learned potential PET-MAD searched for the face's reconstruction and the film's placing, and DFT relaxed the lowest that it found, with the ceramic's lower half held and the film's outer layers rigid. There is no dipole correction. Each material's crystal and surface energy, and an insulator's band edges, were calculated once beforehand, and aren't among this design's timed runs.", "check_against_measurements": {"summary": "The work of adhesion was compared with published wetting, mostly read at second hand (Harding 1970, Ogino 1973, Li 1992, Gladkikh 2015, and others). Nearly all is of liquid drops, whose works were divided by 0.78, the median ratio of the liquids' measured tensions to the calculated surface energies. On 46 pairs, changes were 0.73 J/m² off, against 0.84 for predicting none, but changes of substrate alone were no better than predicting none, and Fe, Co and Ni on silica came out about 1 J/m² too low. So the least change is supported only for a change of metal. A single contact angle, fitted to all pairs, does better, at 0.60. Pairs that reacted in the laboratory were left out, though some are allowed here, such as Ti on MgO. The angle was not scored, and the height and the barrier are unchecked. Three pairs that were found later, on Y₂O₃ and BaTiO₃, were missed by 0.4 to 0.6 J/m², and leave those figures nearly as they are. Only 16 of the listed crystals were compared, so the rest are unchecked, as are films of Sb, Bi and compounds.", "properties": {"work of adhesion": {"bar": "missed, with an error in a change of 0.73 J/m² where at most 0.45 was allowed, and 73% of signs right where 80% were needed", "least_change_taken_as_resolved": "0.8 J/m²"}}, "failed": {"a work of adhesion's change between two substrates": "an error in a change of 0.68 J/m², against a bar of 0.45 and 0.60 for predicting no change"}}, "known_limit": "The work to part is the strained film's, while the metal's surface energy is the unstrained one. The contact angle, the cap on the work of adhesion and any interface energy therefore mix the two, and may be biased where the strain changes the film's area by over 5%, as it does in this cell. The size of that bias wasn't calculated.", "warnings": ["A barrier below about 1 eV may be no barrier at all, since r²SCAN's Fermi level stops near its own conduction edge, which lies up to 0.8 eV below HSE06's.", "There is no Hubbard U, and no spin unless the metal is a magnet, so electrons that pass to the oxide's cations are poorly described."], "work_of_adhesion_J_per_m2": 0.73, "work_to_part_J_per_m2": 0.73, "work_to_part_before_sides_relax_J_per_m2": 1.01, "work_to_part_by_PET_MAD_J_per_m2": 0.59, "given_back_as_sides_relax_J_per_m2": {"film": 0.09, "ceramic": 0.19}, "contact_angle_degrees": 57, "metal_surface_energy_J_per_m2": 0.47, "ceramic_surface_energy_mean_of_both_faces_J_per_m2": 1.06, "first_layer_above_highest_ceramic_atom_angstrom": 2.54, "first_layer_to_nearest_ceramic_atom": {"Tl–O": {"least_angstrom": 2.44, "mean_angstrom": 2.81, "film_atoms": 9, "film_atoms_near_the_least": 7, "near_means_within_angstrom": 0.35}, "Tl–Ce": {"least_angstrom": 3.63, "mean_angstrom": 3.85, "film_atoms": 9, "film_atoms_near_the_least": 6, "near_means_within_angstrom": 0.35}}, "in_the_top_angstrom_of_a_cell_of_the_bare_face": "1 O and 1 Ce", "area_angstrom2": 89.1, "film_principal_strains": [-0.0311, -0.0311], "angle_as_laid_between_film_shortest_in_plane_bond_and_face_shortest_repeat_degrees": 19.1, "k_mesh": [3, 3, 1], "electron_barrier_with_HSE06_edges_eV": 0.85, "ceramic_HSE06_gap_on_its_mesh_eV": 3.7, "barrier_range_over_the_middle_atoms_eV": 0.28, "barrier_definition": "The bulk's HSE06 conduction edge, lined up on the electrostatic potential at the slab's middle atoms, less the slab's r²SCAN+rVV10 Fermi level. The range is the span of those atoms' line-ups. That span is between single sites of a thin, relaxed slab, and isn't the mean's error. In 173 test designs the innermost atoms alone moved the mean by at most about 0.25 eV.", "bulk_HSE06_and_r2SCAN_edges_seconds_on_16_CPUs": 5, "structure_relaxed_by_PET_MAD": {"cell_angstrom": [[-1.917, 9.959, 0.0], [-7.666, -6.639, 0.0], [0.0, 0.0, 30.331]], "elements": ["O", "O", "O", "O", "O", "O", "O", "Ce", "Ce", "Ce", "Ce", "Ce", "Ce", "Ce", "O", "O", "O", "O", "O", "O", "O", "O", "O", "O", "O", "O", "O", "O", "Ce", "Ce", "Ce", "Ce", "Ce", "Ce", "Ce", "O", "O", "O", "O", "O", "O", "O", "O", "O", "O", "O", "O", "O", "O", "Ce", "Ce", "Ce", "Ce", "Ce", "Ce", "Ce", "O", "O", "O", "O", "O", "O", "O", "Tl", "Tl", "Tl", "Tl", "Tl", "Tl", "Tl", "Tl", "Tl", "Tl", "Tl", "Tl", "Tl", "Tl", "Tl", "Tl", "Tl", "Tl", "Tl", "Tl", "Tl", "Tl", "Tl", "Tl", "Tl", "Tl", "Tl", "Tl", "Tl", "Tl", "Tl", "Tl", "Tl", "Tl", "Tl", "Tl"], "positions_angstrom": [[-3.835, 2.213, 5.5], [-1.918, 5.532, 5.5], [-7.668, 2.213, 5.5], [-1.918, -1.107, 5.5], [-7.668, -4.427, 5.5], [-5.751, -1.107, 5.5], [-5.751, 5.532, 5.5], [-5.751, 1.107, 6.263], [-3.835, 4.426, 6.263], [-1.918, 7.746, 6.263], [-3.835, -2.213, 6.263], [-1.918, 1.107, 6.263], [-7.668, -2.213, 6.263], [-7.668, 4.426, 6.263], [-7.668, -0.0, 7.05], [-5.751, 3.319, 7.05], [-3.834, 6.639, 7.05], [-5.751, -3.32, 7.05], [-3.834, -0.0, 7.05], [-1.918, 3.319, 7.05], [-0.001, -0.0, 7.05], [-5.751, 1.106, 8.576], [-3.834, 4.426, 8.576], [-1.918, 7.745, 8.576], [-3.834, -2.214, 8.576], [-1.918, 1.106, 8.576], [-7.668, -2.214, 8.576], [-7.668, 4.426, 8.576], [-7.666, 0.0, 9.373], [-5.75, 3.32, 9.373], [-3.833, 6.639, 9.373], [-5.75, -3.32, 9.373], [-3.833, 0.0, 9.373], [-1.917, 3.32, 9.373], [0.0, 0.0, 9.373], [-3.832, 2.221, 10.22], [-1.909, 5.528, 10.218], [-7.664, 2.214, 10.211], [-1.909, -1.107, 10.205], [-7.673, -4.431, 10.219], [-5.751, -1.101, 10.205], [-5.753, 5.528, 10.206], [-7.662, 0.022, 11.785], [-5.773, 3.313, 11.786], [-3.838, 6.633, 11.76], [-5.756, -3.313, 11.761], [-3.825, 0.001, 11.761], [-1.918, 3.32, 11.804], [0.018, -0.016, 11.786], [-3.831, 2.212, 12.533], [-1.919, 5.532, 12.534], [-7.666, 2.214, 12.547], [-1.91, -1.111, 12.51], [-7.67, -4.425, 12.533], [-5.748, -1.096, 12.508], [-5.76, 5.534, 12.508], [-5.703, 1.107, 13.46], [-3.881, 4.431, 13.451], [-1.942, 7.704, 13.466], [-3.836, -2.212, 13.442], [-1.895, 1.064, 13.449], [-7.646, -2.172, 13.453], [-7.692, 4.467, 13.462], [-8.014, 5.179, 15.849], [-3.404, 10.255, 15.853], [-9.576, 12.132, 16.719], [-5.75, 7.731, 15.89], [-4.329, 16.973, 15.847], [-9.119, 8.456, 15.85], [-6.607, 14.408, 15.844], [-3.831, 13.237, 16.632], [-6.789, 10.967, 15.85], [-9.502, 6.88, 19.242], [-4.503, 11.274, 19.232], [-9.003, 3.612, 19.268], [-7.019, 9.111, 19.116], [-3.811, 7.998, 19.091], [-10.2, 10.151, 19.248], [-6.375, 5.768, 19.116], [-5.108, 14.7, 19.264], [-7.587, 12.459, 19.256], [-8.264, 5.363, 22.073], [-3.153, 9.789, 22.073], [-9.542, 12.002, 22.073], [-5.708, 7.576, 22.073], [-4.431, 16.428, 22.073], [-8.903, 8.682, 22.073], [-6.986, 14.215, 22.073], [-3.792, 13.109, 22.073], [-6.347, 10.896, 22.073], [-9.542, 6.838, 24.831], [-4.431, 11.264, 24.831], [-8.903, 3.518, 24.831], [-6.986, 9.051, 24.831], [-3.792, 7.945, 24.831], [-10.18, 10.158, 24.831], [-6.347, 5.732, 24.831], [-5.07, 14.584, 24.831], [-7.625, 12.371, 24.831]]}, "structure_relaxed_by_DFT": {"cell_angstrom": [[-1.917, 9.959, 0.0], [-7.666, -6.639, 0.0], [0.0, 0.0, 30.331]], "elements": ["O", "O", "O", "O", "O", "O", "O", "Ce", "Ce", "Ce", "Ce", "Ce", "Ce", "Ce", "O", "O", "O", "O", "O", "O", "O", "O", "O", "O", "O", "O", "O", "O", "Ce", "Ce", "Ce", "Ce", "Ce", "Ce", "Ce", "O", "O", "O", "O", "O", "O", "O", "O", "O", "O", "O", "O", "O", "O", "Ce", "Ce", "Ce", "Ce", "Ce", "Ce", "Ce", "O", "O", "O", "O", "O", "O", "O", "Tl", "Tl", "Tl", "Tl", "Tl", "Tl", "Tl", "Tl", "Tl", "Tl", "Tl", "Tl", "Tl", "Tl", "Tl", "Tl", "Tl", "Tl", "Tl", "Tl", "Tl", "Tl", "Tl", "Tl", "Tl", "Tl", "Tl", "Tl", "Tl", "Tl", "Tl", "Tl", "Tl", "Tl", "Tl", "Tl"], "positions_angstrom": [[-3.835, 2.213, 5.5], [-1.918, 5.532, 5.5], [-7.668, 2.213, 5.5], [-1.918, -1.107, 5.5], [-7.668, -4.427, 5.5], [-5.751, -1.107, 5.5], [-5.751, 5.532, 5.5], [-5.751, 1.107, 6.263], [-3.835, 4.426, 6.263], [-1.918, 7.746, 6.263], [-3.835, -2.213, 6.263], [-1.918, 1.107, 6.263], [-7.668, -2.213, 6.263], [-7.668, 4.426, 6.263], [-7.668, -0.0, 7.05], [-5.751, 3.319, 7.05], [-3.834, 6.639, 7.05], [-5.751, -3.32, 7.05], [-3.834, -0.0, 7.05], [-1.918, 3.319, 7.05], [-0.001, -0.0, 7.05], [-5.751, 1.106, 8.576], [-3.834, 4.426, 8.576], [-1.918, 7.745, 8.576], [-3.834, -2.214, 8.576], [-1.918, 1.106, 8.576], [-7.668, -2.214, 8.576], [-7.668, 4.426, 8.576], [-7.666, 0.0, 9.373], [-5.75, 3.32, 9.373], [-3.833, 6.639, 9.373], [-5.75, -3.32, 9.373], [-3.833, 0.0, 9.373], [-1.917, 3.32, 9.373], [0.0, 0.0, 9.373], [-3.834, 2.217, 10.207], [-1.913, 5.529, 10.208], [-7.668, 2.212, 10.209], [-1.914, -1.108, 10.202], [-7.672, -4.43, 10.208], [-5.752, -1.104, 10.202], [-5.753, 5.529, 10.202], [-7.664, 0.011, 11.768], [-5.763, 3.312, 11.768], [-3.836, 6.631, 11.753], [-5.755, -3.317, 11.753], [-3.827, -0.001, 11.753], [-1.917, 3.317, 11.768], [0.011, -0.011, 11.768], [-3.828, 2.213, 12.485], [-1.916, 5.525, 12.484], [-7.666, 2.21, 12.511], [-1.911, -1.115, 12.472], [-7.673, -4.427, 12.486], [-5.747, -1.102, 12.471], [-5.758, 5.528, 12.471], [-5.726, 1.098, 13.427], [-3.855, 4.415, 13.414], [-1.931, 7.724, 13.426], [-3.833, -2.217, 13.397], [-1.899, 1.089, 13.416], [-7.662, -2.195, 13.414], [-7.674, 4.445, 13.428], [-8.028, 5.205, 15.81], [-3.384, 10.264, 15.787], [-9.564, 12.13, 16.576], [-5.743, 7.702, 15.837], [-4.348, 16.95, 15.8], [-9.136, 8.46, 15.791], [-6.624, 14.352, 15.789], [-3.831, 13.235, 16.548], [-6.766, 10.924, 15.8], [-9.48, 6.887, 19.075], [-4.476, 11.255, 19.062], [-8.984, 3.616, 19.103], [-7.004, 9.079, 18.9], [-3.82, 8.008, 18.9], [-10.211, 10.134, 19.064], [-6.363, 5.76, 18.895], [-5.14, 14.715, 19.089], [-7.556, 12.422, 19.086], [-8.273, 5.39, 21.837], [-3.162, 9.816, 21.837], [-9.551, 12.029, 21.837], [-5.718, 7.603, 21.837], [-4.44, 16.456, 21.837], [-8.912, 8.71, 21.837], [-6.996, 14.242, 21.837], [-3.801, 13.136, 21.837], [-6.357, 10.923, 21.837], [-9.551, 6.865, 24.596], [-4.44, 11.292, 24.596], [-8.912, 3.546, 24.596], [-6.996, 9.078, 24.596], [-3.801, 7.972, 24.596], [-10.19, 10.185, 24.596], [-6.357, 5.759, 24.596], [-5.079, 14.611, 24.596], [-7.634, 12.398, 24.596]]}, "run_times": ["search of a film's placings with PET-MAD (99 atoms): 85 s on 16 vCPUs (AMD EPYC).", "r²SCAN+rVV10 relaxation of a slab, 3 runs (63 to 99 atoms): 174 to 2,883 s each on 16 vCPUs (AMD EPYC, Intel Xeon).", "r²SCAN+rVV10 relaxation of a slab, 2 runs (36 atoms): 18 to 317 s each on 16 vCPUs (AMD EPYC, Intel Xeon).", "r²SCAN+rVV10 levels of a slab (99 atoms): 385 s on 16 vCPUs (AMD EPYC)."]}